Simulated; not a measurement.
{"formula": "NbRu3", "space_group": "Pm-3m", "property": "optical response and colour of a metal", "method": {"name": "r²SCAN", "program": "dft", "known_error": "In our tests on 21 metals, its reflectance near 633 nm missed the measured one by 4 percentage points in the median, but by 19 to 28 in copper, TiN and AuAl₂, and in an earlier test by 38 in VN."}, "notes": ["The spectrum is that of independent particles, without local fields or spin–orbit coupling. The free electrons' damping isn't calculated, but taken as 0.1 eV. The transitions between bands are smeared by 0.1 eV, and their lifetimes, which would smooth peaks and dips, are left out.", "A reflectance is a flat surface's at normal incidence, and the colour is that of its mirror reflection in daylight. They and ε are means over polarisations. The film is free-standing and has that mean ε, and the sunlight is AM1.5G. The sphere is far smaller than the wavelength, and a value for a range is a mean over photon energy. The dip is the lowest clear local minimum from 390 to 750 nm, and its place is only rough.", "The lowest plasmon is taken as the first energy at which ε₁ rises through zero with an ε₂ under 2, or under 5 if that zero is sharp. The strongest peak of energy loss can lie far higher. Over 8 eV ε₁ often grazes zero, so the plasmon can be many eV wide, and another zero could have counted. Its energy hasn't been tested against measurement."], "structure": {"cell": {"a": 3.872}, "sites": [["Nb", "1a", 0, 0, 0], ["Ru", "3c", 0, 0.5, 0.5]], "relaxed_in": "r²SCAN", "starting_structure": "a calculated one from the Materials Project"}, "values": {"unscreened_plasma_energy_of_free_electrons_eV": 8.07, "lowest_plasmon_eV": 10.27, "interband_onset_eV": null, "reflectance_percent": {"450 nm": 72, "550 nm": 59, "633 nm": 58, "650 nm": 60}, "permittivity_at_633_nm": {"ε1": -0.57, "ε2": 26}, "dip_in_reflectance": {"wavelength_nm": 610, "reflectance_percent": 57}, "interband_ε2": {"0.5 eV": 115, "0.75 eV": 54, "1 eV": 54, "1.25 eV": 35, "1.5 eV": 27, "2 eV": 26, "3 eV": 24, "5 eV": 12}, "plasmonic_quality_−ε1/ε2_at_633_nm": 0.02, "colour_CIELAB": {"L*": 82, "a*": 0, "b*": -9, "C*": 9}, "sunlight_absorbed_by_an_opaque_piece_percent": 28, "daylight_through_a_10_nm_film_percent": 12, "absorption_of_a_small_sphere_in_water_um2_per_um3": {"400 to 700 nm": 7.4, "700 to 1350 nm": 3.2}, "mean_interband_ε2_from_800_to_2500_nm": 52}, "ground_state": {"method": "r²SCAN", "program": "dft", "energy_above_hull_meV_per_atom": 25, "magnetic_order": "none"}, "notes_on_the_results": {"notes": ["The mean ε₁ first rises through zero at 1.97 eV, but with an ε₂ of 26 that is too damped to count as a plasmon. The lowest zero that is sharp, or has little loss, is the plasmon at 10.27 eV.", "Up to 8 eV, the mean ε₂ of the transitions between bands has a local peak of 48 at 2.5 eV. It is already over 1 at 0.3 eV, the lowest energy that is looked at, so no onset is given. A clear window, in which it stays under 1 just above the plasmon, is looked for only where the plasmon lies under 5 eV.", "Between 0.5 and 5 eV, a small sphere of it in water absorbs with its most prominent peak at 1.95 eV, where its cross-section for each volume is 8.1 μm² per μm³ and ε is −1.1 + 26i. By 5 eV that cross-section has risen further, to 30. The sphere's plasmon needs ε₁ near −3.5 and a small ε₂."]}, "run_times": {"this_property": ["r²SCAN single point with independent-particle optics (4 atoms, 11×11×11 k-mesh, 39 empty bands): 7.0 min on 4 vCPUs (Intel Xeon)."]}}